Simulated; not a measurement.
{"material": "amorphous Al₀.₆Nd₀.₄O₁.₅ on Si", "family": "amorphous insulators on silicon, germanium and other cubic channels", "design": {"channel": "Si", "host": "Al", "guest": "Nd", "share": 0.4, "nitrogen": 0}, "what": "one cell of amorphous Al₀.₆Nd₀.₄O₁.₅", "formula": "Al26Nd18O66", "method": "Quenched from the melt with the learned potential PET-MAD, which also gave the vibrations, and relaxed with its cell in r²SCAN (our DFT code). The gap with vibrations is from one snapshot, so its difference from the gap at rest is noisy. A gap is at Γ. It passes over one filled level for every 20 anions, and up to as many empty ones that are spread over fewer than ten atoms. The optical permittivity is from r²SCAN in VASP.", "check_against_measurements": {"summary": "This method failed its check, against internal photoemission from one group on 12 channels and photoemission from seven groups on silicon. Between channels, a change in the insulator's conduction edge over the channel's valence edge was 0.68 eV off (root mean square), where 0.5 was allowed and predicting no change gives 0.70. A change of insulator was 0.69 eV off for electrons, against 0.64, and 0.87 for holes, against 0.92. Without silica, both were about twice as far off as predicting no change. Against internal photoemission, the conduction edges of insulators other than silica lay 0.5 eV too low on silicon, on average, and 0.5 eV too high on germanium. Barriers for holes were 0.7 eV too high on average, and Al₂O₃'s and HfO₂'s on silicon 0.9 to 2.3 eV too high. Nine of the alloy channels weren't compared, SiGe among them. The channel's gap, which the barrier for electrons subtracts, is unchecked, as are the density, the permittivity and the bonds.", "properties": {}}, "known_limit": "Where our DFT code holds a lanthanide's 4f shell in the core, it uses pslibrary's PAW files with an added f projector. That projector was set by agreement with VASP, so a repeat in VASP isn't wholly independent.", "caveats": ["The learned potential treated Nd as La. DFT has Nd with its 4f shell in the core, so the edges leave out any 4f levels.", "By our own rule, a cell is partly crystallised if its cations' strongest Bragg peak is over half a perfect crystal's. Glassy ones have 0.15 to 0.4 of it, and some lie between.", "The hybrid's gaps of these glasses can miss those of real films by about 2 eV either way. Silica's is 9.9 eV against a measured 8.9 (Afanas'ev and Stesmans, 2000)."], "quench_ps": 13.8, "partly_crystallised": false, "density_g_cm3": 4.833, "optical_permittivity_zz": 3.329, "gap_ev": {"r2scan": 4.438, "hse06": 5.438, "dielectric_dependent_pbe0": 6.65, "dielectric_dependent_pbe0_with_vibrations": 6.427}, "cations": {"Al": {"anions_around": 4.077, "median_bond_angstrom": 1.762}, "Nd": {"anions_around": 7.0, "median_bond_angstrom": 2.481}}, "largest_force_left_ev_angstrom": 0.037, "structure_from_learned_potential": {"lattice_angstrom": [[11.574, 0.0, 0.0], [0.0, 11.574, 0.0], [0.0, 0.0, 11.574]], "sites_fractional": [["Nd", 0.2396, 0.61, 0.5536], ["O", 0.8582, 0.2742, 0.8058], ["O", 0.8038, 0.5887, 0.5121], ["Al", 0.8309, 0.1375, 0.8646], ["Al", 0.1079, 0.8276, 0.0837], ["Nd", 0.1557, 0.4223, 0.3428], ["O", 0.0931, 0.7001, 0.0037], ["Al", 0.1199, 0.0981, 0.3426], ["Al", 0.5686, 0.9444, 0.1589], ["O", 0.156, 0.4154, 0.5756], ["Al", 0.4369, 0.6193, 0.3611], ["O", 0.7107, 0.088, 0.7744], ["Nd", 0.0052, 0.7895, 0.4034], ["Al", 0.3537, 0.8798, 0.0364], ["Al", 0.5531, 0.3139, 0.9745], ["Al", 0.3617, 0.9696, 0.7038], ["O", 0.8923, 0.3554, 0.4482], ["Nd", 0.1467, 0.4031, 0.8137], ["Al", 0.3519, 0.2157, 0.6959], ["O", 0.0547, 0.9461, 0.0123], ["O", 0.5015, 0.2097, 0.6414], ["O", 0.0127, 0.8016, 0.1971], ["O", 0.1927, 0.2328, 0.9278], ["Al", 0.9231, 0.4924, 0.5104], ["O", 0.6202, 0.0877, 0.1396], ["O", 0.4683, 0.8738, 0.741], ["Al", 0.2455, 0.6946, 0.2298], ["O", 0.8334, 0.8705, 0.9707], ["O", 0.2205, 0.181, 0.6278], ["O", 0.2263, 0.8989, 0.7048], ["O", 0.7237, 0.8267, 0.695], ["O", 0.6491, 0.0371, 0.5505], ["O", 0.805, 0.6219, 0.8602], ["Nd", 0.8718, 0.6922, 0.6986], ["Nd", 0.0592, 0.0275, 0.6554], ["Nd", 0.4151, 0.165, 0.2192], ["O", 0.6127, 0.3071, 0.8352], ["O", 0.3983, 0.0131, 0.5609], ["O", 0.3522, 0.4986, 0.4093], ["O", 0.0919, 0.9861, 0.445], ["Al", 0.4212, 0.7532, 0.8134], ["O", 0.87, 0.9947, 0.5981], ["O", 0.3899, 0.6493, 0.2213], ["O", 0.1158, 0.2342, 0.4107], ["Nd", 0.5542, 0.3908, 0.45], ["Al", 0.7467, 0.8239, 0.3163], ["O", 0.8419, 0.9381, 0.3459], ["O", 0.3578, 0.0972, 0.7947], ["Nd", 0.0681, 0.2503, 0.0854], ["O", 0.9205, 0.4575, 0.6633], ["Al", 0.8562, 0.3578, 0.3015], ["O", 0.32, 0.0257, 0.0276], ["O", 0.0051, 0.8368, 0.7834], ["Al", 0.1224, 0.2702, 0.5564], ["O", 0.9884, 0.2194, 0.6128], ["O", 0.7349, 0.2676, 0.606], ["Nd", 0.3552, 0.4643, 0.1116], ["O", 0.9759, 0.3982, 0.2182], ["O", 0.5439, 0.6771, 0.8539], ["O", 0.7965, 0.222, 0.2592], ["O", 0.9473, 0.0515, 0.8317], ["O", 0.3706, 0.6571, 0.7045], ["O", 0.692, 0.8597, 0.1813], ["Al", 0.6481, 0.4496, 0.1648], ["O", 0.4667, 0.9638, 0.2673], ["O", 0.0023, 0.4262, 0.9715], ["O", 0.1484, 0.6422, 0.7769], ["O", 0.0292, 0.5653, 0.4291], ["O", 0.4089, 0.7263, 0.4663], ["Al", 0.3203, 0.1463, 0.9388], ["Al", 0.7294, 0.6127, 0.3801], ["Al", 0.9574, 0.9173, 0.8996], ["Nd", 0.5673, 0.7184, 0.5931], ["O", 0.2367, 0.3138, 0.1826], ["O", 0.677, 0.3208, 0.0703], ["Al", 0.2076, 0.6559, 0.9167], ["Nd", 0.3237, 0.9106, 0.3934], ["O", 0.2504, 0.8231, 0.1407], ["Al", 0.5152, 0.1031, 0.525], ["O", 0.8301, 0.1493, 0.0191], ["Al", 0.1311, 0.7824, 0.7229], ["O", 0.0227, 0.1047, 0.2263], ["O", 0.8276, 0.6922, 0.2893], ["O", 0.5038, 0.8649, 0.0457], ["Al", 0.7335, 0.9738, 0.6646], ["Nd", 0.4738, 0.491, 0.789], ["O", 0.5798, 0.5791, 0.3761], ["Al", 0.874, 0.311, 0.6573], ["O", 0.741, 0.4587, 0.2959], ["O", 0.201, 0.7421, 0.3659], ["Nd", 0.8233, 0.1168, 0.4514], ["O", 0.6757, 0.7668, 0.4318], ["O", 0.3341, 0.3508, 0.7554], ["O", 0.272, 0.5209, 0.9318], ["O", 0.1672, 0.5711, 0.1919], ["Nd", 0.8103, 0.4371, 0.918], ["O", 0.5574, 0.5099, 0.6107], ["O", 0.313, 0.7741, 0.9222], ["O", 0.4308, 0.2337, 0.0051], ["Al", 0.7281, 0.1898, 0.1269], ["Nd", 0.6787, 0.7351, 0.9873], ["Al", 0.6405, 0.2168, 0.716], ["O", 0.5082, 0.1917, 0.4043], ["O", 0.5202, 0.4601, 0.992], ["O", 0.7338, 0.5508, 0.0837], ["Nd", 0.9654, 0.5926, 0.1402], ["O", 0.2616, 0.075, 0.3003], ["O", 0.5181, 0.3941, 0.2266], ["O", 0.0762, 0.748, 0.5872], ["Nd", 0.888, 0.9725, 0.1467]]}, "structure_after_r2scan": {"lattice_angstrom": [[11.376, -0.328, 0.18], [-0.328, 11.199, -0.288], [0.18, -0.288, 11.761]], "sites_fractional": [["Nd", 0.2355, 0.6126, 0.5495], ["O", 0.8771, 0.2741, 0.8127], ["O", 0.8226, 0.5905, 0.5061], ["Al", 0.8346, 0.1337, 0.8661], ["Al", 0.1035, 0.8435, 0.089], ["Nd", 0.1407, 0.414, 0.3239], ["O", 0.0775, 0.7116, 0.0032], ["Al", 0.1245, 0.1036, 0.3429], ["Al", 0.5682, 0.9337, 0.1647], ["O", 0.1808, 0.4227, 0.6059], ["Al", 0.4376, 0.6257, 0.3422], ["O", 0.7115, 0.0852, 0.7763], ["Nd", 0.0023, 0.7901, 0.4078], ["Al", 0.3575, 0.8801, 0.0342], ["Al", 0.5546, 0.3287, 0.9758], ["Al", 0.3586, 0.9704, 0.7072], ["O", 0.9111, 0.3446, 0.4338], ["Nd", 0.1617, 0.4054, 0.8152], ["Al", 0.3647, 0.2222, 0.7081], ["O", 0.0465, 0.9614, 0.022], ["O", 0.5126, 0.2152, 0.6451], ["O", 0.0084, 0.8164, 0.2035], ["O", 0.1898, 0.2304, 0.9242], ["Al", 0.9326, 0.4871, 0.5085], ["O", 0.6071, 0.0815, 0.1277], ["O", 0.4632, 0.8742, 0.7367], ["Al", 0.2414, 0.6991, 0.2237], ["O", 0.8238, 0.8614, 0.9854], ["O", 0.23, 0.1847, 0.6425], ["O", 0.2158, 0.9026, 0.713], ["O", 0.7204, 0.8215, 0.6836], ["O", 0.6514, 0.0344, 0.5495], ["O", 0.7626, 0.5939, 0.8477], ["Nd", 0.8529, 0.6787, 0.6976], ["Nd", 0.061, 0.0279, 0.6581], ["Nd", 0.4153, 0.159, 0.2054], ["O", 0.6257, 0.314, 0.8385], ["O", 0.3976, 0.0102, 0.5659], ["O", 0.3457, 0.5003, 0.3966], ["O", 0.0897, 0.9953, 0.4492], ["Al", 0.4159, 0.7486, 0.8089], ["O", 0.8757, 0.9961, 0.597], ["O", 0.3841, 0.6482, 0.209], ["O", 0.1575, 0.2417, 0.4188], ["Nd", 0.5188, 0.3923, 0.4265], ["Al", 0.7461, 0.813, 0.3206], ["O", 0.8432, 0.9355, 0.353], ["O", 0.3653, 0.1016, 0.8004], ["Nd", 0.055, 0.2489, 0.0736], ["O", 0.9274, 0.4628, 0.6576], ["Al", 0.8503, 0.3443, 0.2991], ["O", 0.3292, 0.0306, 0.0298], ["O", 0.9871, 0.8188, 0.7948], ["Al", 0.1479, 0.2756, 0.5628], ["O", 0.0037, 0.2221, 0.609], ["O", 0.7556, 0.2586, 0.6136], ["Nd", 0.3484, 0.4617, 0.0961], ["O", 0.9652, 0.3965, 0.2103], ["O", 0.5396, 0.6851, 0.8512], ["O", 0.7859, 0.203, 0.2557], ["O", 0.9481, 0.0432, 0.8335], ["O", 0.38, 0.6429, 0.696], ["O", 0.6899, 0.8515, 0.1921], ["Al", 0.6399, 0.4627, 0.1898], ["O", 0.4653, 0.9591, 0.2713], ["O", 0.0006, 0.432, 0.9777], ["O", 0.1495, 0.6405, 0.7763], ["O", 0.0543, 0.5585, 0.4404], ["O", 0.4098, 0.7336, 0.4518], ["Al", 0.3179, 0.1502, 0.9414], ["Al", 0.7295, 0.6017, 0.3876], ["Al", 0.9495, 0.9124, 0.9101], ["Nd", 0.5514, 0.7384, 0.5903], ["O", 0.2252, 0.3101, 0.1678], ["O", 0.674, 0.325, 0.0737], ["Al", 0.1949, 0.6632, 0.9186], ["Nd", 0.3191, 0.9224, 0.3969], ["O", 0.248, 0.8241, 0.134], ["Al", 0.5202, 0.1047, 0.5257], ["O", 0.8327, 0.1516, 0.0192], ["Al", 0.1162, 0.7781, 0.7272], ["O", 0.0144, 0.1246, 0.2457], ["O", 0.8354, 0.6836, 0.2973], ["O", 0.5043, 0.8505, 0.0499], ["Al", 0.7353, 0.9729, 0.6591], ["Nd", 0.5164, 0.498, 0.7702], ["O", 0.5822, 0.5755, 0.3132], ["Al", 0.8913, 0.31, 0.6692], ["O", 0.7325, 0.4403, 0.3152], ["O", 0.1968, 0.7538, 0.3589], ["Nd", 0.8434, 0.1208, 0.4573], ["O", 0.6732, 0.7494, 0.4339], ["O", 0.3593, 0.3619, 0.7738], ["O", 0.2591, 0.5312, 0.9418], ["O", 0.1586, 0.569, 0.1873], ["Nd", 0.8077, 0.4309, 0.9324], ["O", 0.572, 0.5276, 0.5772], ["O", 0.3079, 0.7826, 0.9154], ["O", 0.4248, 0.25, 0.0088], ["Al", 0.72, 0.1894, 0.1217], ["Nd", 0.6663, 0.7157, 0.997], ["Al", 0.6503, 0.2146, 0.7183], ["O", 0.4977, 0.1878, 0.408], ["O", 0.5285, 0.4803, 0.9879], ["O", 0.7437, 0.5531, 0.1011], ["Nd", 0.963, 0.5944, 0.139], ["O", 0.2564, 0.063, 0.2834], ["O", 0.5034, 0.3735, 0.2202], ["O", 0.0649, 0.7521, 0.5905], ["Nd", 0.8825, 0.9767, 0.161]]}, "run_times": ["r²SCAN and HSE06 on the channel's crystal in our DFT code (8 atoms): 26 s on 16 vCPUs (Intel Xeon).", "melt, quench and vibrations of the glass with PET-MAD, 6 runs (110 atoms): 1,708 to 1,842 s each on 4 vCPUs (Intel Xeon).", "r²SCAN relaxation of the glass in our DFT code, 6 runs (110 atoms): 166 to 825 s each on 16 vCPUs (AMD EPYC, Intel Xeon).", "levels of the glass in our DFT code, once with HSE06 and twice with dielectric-dependent PBE0, 6 runs (110 atoms): 182 to 276 s each on 16 vCPUs (AMD EPYC).", "melt and quench of the insulator on the channel with PET-MAD, 10 runs (224 atoms): 837 to 1,751 s each on 16 vCPUs (AMD EPYC).", "r²SCAN relaxation of the stack in our DFT code, 10 runs (224 atoms): 132 to 279 s each on 16 vCPUs (AMD EPYC, Intel Xeon)."]}